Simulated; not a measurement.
{"material": "amorphous SiO₂/largely crystalline HfO₂ with an oxide layer of 75% Nb and 25% Ca", "family": "dipole layers between amorphous silica and largely crystalline hafnia", "design": {"dopant": "Ca", "codopant": "Nb", "share": 75}, "added_cations_1e14_per_cm2": {"Ca": 1.81, "Nb": 5.44}, "method": "Learned potentials made this structure. NEP89 quenched the two films, and PET-MAD relaxed them, and then, with every mass set to 25 u, melted the middle of the stack at 5000 K, held it at 3200 K for 4.5 ps, cooled it to 1400 K in 9 ps and then to 100 K, and relaxed it. r²SCAN at 500 eV (PAW, Γ point, dipole correction) then relaxed it for up to 12 steps, towards 0.12 eV/Å. Atoms tagged 0 stayed where the potentials put them, and those tagged 2 moved as one body. The undoped stacks' and crystalline oxides' values were calculated beforehand in the DFT code, with the same PAW files. A threshold shift is the vacuum step of a blank, which is the same stack with a layer of HfO₂, less this stack's.", "check_against_measurements": "This method missed its check: for six elements, differences between mean shifts were 0.32 V off, where 0.25 was allowed and predicting no change gives 0.44. That supports a large change's direction, and not its size. The other quantities are unchecked. No measured shift was compared for Ca. No measured shift was compared for Nb.", "limits": "There is no silicon channel, gate metal or fixed charge, and the layer was put at the interface by hand. The potentials have no explicit long-range electrostatics. PET-MAD's energies favour large dipoles more than r²SCAN's do, so it probably exaggerates differences between layers. The slab's free faces can set its gap. The melt's height is fixed by an assumed volume for each oxide, which the added thickness mostly repeats.", "note": "This is one small glass. Its step scatters from glass to glass by 0.6 to 1.2 V, depending on the layer, so only the mean of many is a prediction. A state's shares are as the DFT code divides it among the atoms, and another division would give other shares.", "zero_of_the_shifts": "The blank only adds HfO₂ to HfO₂, which should shift nothing, yet its vacuum step lies 0.26 ± 0.05 V from that of the stack with no layer, for an unknown cause. So the zero of these shifts is unsure by about that much, and those from the blank were mostly more negative than the measured ones.", "threshold_shift_of_all_cells_V": {"mean": -0.289, "standard_error": 0.073, "cells": 126, "mean_from_the_stack_with_no_layer": -0.029}, "r2SCAN": {"vacuum_step_hafnia_less_silica_eV": 0.087, "slab_gap_eV": 3.377, "highest_filled_state_shares": {"O": 0.95, "Si": 0.0, "Hf": 0.05, "Nb": 0.0, "Ca": 0.0}, "lowest_empty_state_shares": {"O": 0.31, "Si": 0.0, "Hf": 0.04, "Nb": 0.65, "Ca": 0.0}, "threshold_shift_V": -0.821, "largest_force_left_eV_per_angstrom": 0.096, "dopants": {"Ca": {"effective_coordination_number": 4.54, "oxygen_bond_angstrom": 2.35, "share_of_its_oxygens_on_Si": 0.56, "share_of_its_oxygens_on_Hf": 0.11}, "Nb": {"effective_coordination_number": 4.56, "oxygen_bond_angstrom": 1.915, "share_of_its_oxygens_on_Si": 0.16, "share_of_its_oxygens_on_Hf": 0.56}}, "Si_O_Si_bridges": 44, "oxygens_on_one_Si": 8, "O_O_bonds": 0}, "structure_from_the_learned_potentials": {"cell_angstrom": [10.5, 10.5, 30.0], "elements": "O O Si O O O O O O O Si O O O Si Si O O Si Si O O Si Si O O Si O Si Si O Si Si Si Si Si O Si Si O Si O Si O O O O O Si O O O O O O Si O O O O O O O Si O O Si O O O O O O Hf Hf Hf O O O Hf O O O O O Hf O O O Hf Hf Hf O O O Hf O O O O O Hf O O O O O O O Hf O O O O Hf O Hf O O Hf Hf O O O Hf O O O O O Hf O Hf Hf Hf Hf O Hf O O O Hf O Hf O O Nb O Nb O Ca O O O O O Nb Nb Ca O O O O Nb Nb O O O O", "tags": "1010001011010010111101101000001110001111111110101111000010000010000101112211222121112211111212222121121221212212111112122111222222211112111222211111111111111111111111111", "positions_angstrom": [[8.781, 8.945, 10.241], [10.096, 2.97, 6.313], [9.922, 9.972, 10.76], [10.276, 7.886, 8.436], [8.275, 9.634, 7.792], [0.673, 5.413, 7.554], [7.545, 2.819, 10.024], [6.567, 9.819, 5.648], [1.358, 6.254, 9.974], [10.278, 9.345, 12.222], [7.968, 6.648, 6.662], [5.055, 0.022, 15.866], [10.433, 0.871, 7.857], [6.603, 4.826, 8.654], [8.66, 5.476, 12.025], [10.237, 1.318, 6.302], [2.005, 5.653, 12.529], [5.445, 0.273, 12.83], [6.432, 9.834, 11.974], [2.476, 5.594, 10.991], [8.426, 7.992, 5.806], [3.671, 1.709, 11.393], [4.541, 1.616, 12.809], [3.906, 7.888, 8.212], [3.908, 6.43, 11.019], [9.047, 0.356, 5.678], [1.273, 0.52, 8.688], [5.052, 3.951, 6.832], [8.095, 9.594, 6.18], [8.754, 8.41, 8.744], [6.9, 0.362, 10.785], [4.159, 8.045, 11.15], [3.218, 2.567, 10.051], [2.573, 0.771, 6.148], [4.541, 2.48, 7.283], [5.128, 10.182, 6.313], [3.197, 8.614, 12.287], [6.941, 3.362, 13.283], [9.067, 8.541, 13.106], [8.871, 7.02, 12.586], [8.027, 4.219, 9.368], [5.719, 8.458, 11.511], [8.661, 3.541, 15.684], [2.847, 4.081, 10.456], [1.146, 0.435, 14.63], [2.347, 10.496, 7.584], [1.685, 7.438, 17.527], [4.578, 6.407, 8.063], [7.905, 1.617, 11.028], [9.976, 4.627, 12.357], [8.435, 5.399, 10.408], [7.815, 2.191, 12.536], [7.896, 7.128, 8.231], [5.435, 1.147, 6.995], [3.135, 2.264, 6.487], [9.962, 4.317, 7.275], [7.727, 9.425, 12.862], [4.354, 2.448, 8.889], [2.32, 7.533, 7.973], [6.473, 6.124, 6.304], [8.878, 5.3, 6.552], [1.109, 0.936, 5.468], [3.976, 8.627, 9.644], [0.96, 6.769, 8.448], [9.624, 3.639, 8.722], [4.681, 8.892, 7.198], [5.628, 5.337, 7.455], [1.896, 1.789, 9.491], [3.78, 10.468, 5.389], [9.539, 8.833, 14.616], [9.505, 2.17, 15.573], [0.832, 10.021, 9.936], [5.745, 5.66, 22.601], [6.999, 2.158, 24.182], [8.612, 3.692, 19.068], [6.02, 2.141, 20.447], [8.468, 5.662, 22.787], [5.745, 2.158, 22.6], [5.707, 0.409, 24.557], [3.079, 7.174, 19.032], [5.706, 7.414, 24.556], [1.892, 0.47, 20.696], [8.27, 3.957, 17.165], [1.858, 3.864, 20.919], [0.453, 3.91, 24.548], [9.584, 7.41, 23.075], [4.572, 7.468, 20.697], [6.624, 8.051, 16.25], [7.137, 7.429, 20.694], [9.795, 0.237, 15.535], [8.618, 0.353, 19.332], [7.002, 9.156, 24.182], [7.375, 1.965, 18.961], [3.22, 2.161, 22.796], [5.748, 9.155, 22.599], [9.582, 3.91, 23.074], [0.453, 0.409, 24.549], [9.859, 0.45, 20.974], [8.469, 9.159, 22.788], [2.014, 5.384, 18.958], [7.369, 9.127, 18.829], [4.332, 7.413, 23.086], [2.631, 9.229, 19.261], [8.149, 7.408, 24.605], [2.894, 3.91, 24.608], [1.797, 7.3, 20.632], [5.706, 3.912, 24.557], [4.613, 3.995, 20.978], [8.147, 3.91, 24.6], [1.744, 9.159, 24.182], [9.876, 2.04, 18.937], [0.452, 7.41, 24.549], [9.6, 5.553, 19.14], [6.991, 6.158, 18.511], [5.949, 5.772, 20.383], [9.821, 3.792, 20.925], [0.691, 2.161, 20.51], [0.496, 5.654, 22.592], [7.06, 4.027, 20.374], [1.746, 5.658, 24.181], [7.001, 5.66, 24.182], [4.488, 7.893, 17.673], [7.157, 0.324, 20.798], [1.593, 3.708, 14.497], [9.583, 0.411, 23.076], [3.217, 9.162, 22.796], [2.893, 0.41, 24.611], [3.218, 5.662, 22.795], [0.492, 2.158, 22.594], [8.149, 0.408, 24.604], [4.334, 0.411, 23.087], [9.35, 7.326, 17.179], [8.665, 7.414, 19.211], [0.871, 9.129, 20.53], [5.958, 9.2, 20.426], [4.334, 3.912, 23.085], [4.552, 0.392, 20.922], [3.273, 3.87, 19.471], [0.346, 9.721, 16.785], [0.494, 9.155, 22.594], [8.466, 2.159, 22.788], [1.746, 2.159, 24.18], [2.892, 7.41, 24.609], [0.612, 5.563, 20.496], [3.43, 1.261, 13.905], [1.038, 6.691, 14.867], [6.27, 9.771, 17.008], [4.569, 2.237, 19.063], [2.93, 0.146, 15.501], [4.838, 5.828, 15.681], [1.957, 10.415, 12.523], [9.845, 7.363, 20.952], [5.16, 10.17, 18.651], [7.952, 0.091, 16.716], [2.143, 2.215, 19.009], [9.493, 4.757, 15.0], [0.594, 4.994, 13.953], [3.302, 0.569, 19.229], [3.275, 6.92, 14.14], [2.882, 0.544, 17.29], [9.904, 9.159, 19.168], [4.548, 5.522, 18.793], [2.894, 8.896, 15.18], [5.654, 6.6, 17.08], [0.368, 7.837, 16.367], [7.264, 3.336, 14.841], [7.306, 4.818, 12.659], [9.405, 0.993, 10.839], [5.378, 2.981, 13.004]]}, "structure_after_r2SCAN": {"cell_angstrom": [10.5, 10.5, 30.0], "elements": "O O Si O O O O O O O Si O O O Si Si O O Si Si O O Si Si O O Si O Si Si O Si Si Si Si Si O Si Si O Si O Si O O O O O Si O O O O O O Si O O O O O O O Si O O Si O O O O O O Hf Hf Hf O O O Hf O O O O O Hf O O O Hf Hf Hf O O O Hf O O O O O Hf O O O O O O O Hf O O O O Hf O Hf O O Hf Hf O O O Hf O O O O O Hf O Hf Hf Hf Hf O Hf O O O Hf O Hf O O Nb O Nb O Ca O O O O O Nb Nb Ca O O O O Nb Nb O O O O", "tags": "1010001011010010111101101000001110001111111110101111000010000010000101112211222121112211111212222121121221212212111112122111222222211112111222211111111111111111111111111", "positions_angstrom": [[8.757, 8.931, 10.238], [10.096, 2.97, 6.313], [9.902, 9.95, 10.763], [10.276, 7.886, 8.436], [8.275, 9.634, 7.792], [0.673, 5.413, 7.554], [7.539, 2.773, 9.969], [6.567, 9.819, 5.648], [1.338, 6.24, 9.966], [10.242, 9.29, 12.214], [7.968, 6.648, 6.662], [4.879, -0.175, 15.871], [10.433, 0.871, 7.857], [6.603, 4.826, 8.654], [8.595, 5.425, 12.028], [10.237, 1.318, 6.302], [1.937, 5.607, 12.513], [5.426, 0.249, 12.822], [6.396, 9.808, 11.958], [2.444, 5.57, 10.991], [8.426, 7.992, 5.806], [3.641, 1.674, 11.381], [4.474, 1.559, 12.819], [3.906, 7.888, 8.212], [3.865, 6.419, 11.007], [9.047, 0.356, 5.678], [1.273, 0.52, 8.688], [5.052, 3.951, 6.832], [8.095, 9.594, 6.18], [8.754, 8.41, 8.744], [6.863, 0.328, 10.758], [4.12, 8.03, 11.152], [3.212, 2.552, 10.053], [2.573, 0.771, 6.148], [4.541, 2.48, 7.283], [5.128, 10.182, 6.313], [3.143, 8.604, 12.269], [6.864, 3.322, 13.272], [9.021, 8.489, 13.09], [8.831, 6.968, 12.576], [8.021, 4.194, 9.363], [5.68, 8.433, 11.509], [8.556, 3.44, 15.698], [2.838, 4.066, 10.447], [1.02, 0.378, 14.652], [2.347, 10.496, 7.584], [1.603, 7.309, 17.484], [4.578, 6.407, 8.063], [7.864, 1.586, 11.006], [9.892, 4.543, 12.338], [8.393, 5.371, 10.41], [7.748, 2.174, 12.5], [7.896, 7.128, 8.231], [5.435, 1.147, 6.995], [3.135, 2.264, 6.487], [9.962, 4.317, 7.275], [7.7, 9.393, 12.83], [4.354, 2.448, 8.889], [2.32, 7.533, 7.973], [6.473, 6.124, 6.304], [8.878, 5.3, 6.552], [1.109, 0.936, 5.468], [3.968, 8.623, 9.642], [0.96, 6.769, 8.448], [9.624, 3.639, 8.722], [4.681, 8.892, 7.198], [5.628, 5.337, 7.455], [1.889, 1.796, 9.469], [3.78, 10.468, 5.389], [9.459, 8.754, 14.61], [9.369, 2.054, 15.605], [0.811, 10.022, 9.933], [5.514, 5.543, 22.614], [6.768, 2.041, 24.195], [8.402, 3.584, 19.097], [5.803, 2.024, 20.467], [8.237, 5.545, 22.8], [5.514, 2.042, 22.613], [5.476, 0.292, 24.57], [2.899, 7.075, 19.075], [5.475, 7.298, 24.57], [1.686, 0.36, 20.733], [8.137, 3.851, 17.17], [1.641, 3.747, 20.928], [0.222, 3.794, 24.562], [9.353, 7.293, 23.088], [4.357, 7.354, 20.728], [6.483, 7.906, 16.303], [6.933, 7.307, 20.698], [9.683, 0.131, 15.574], [8.4, 0.242, 19.349], [6.77, 9.04, 24.195], [7.162, 1.862, 18.986], [2.989, 2.044, 22.81], [5.517, 9.038, 22.612], [9.351, 3.793, 23.087], [0.222, 0.293, 24.562], [9.645, 0.333, 20.979], [8.238, 9.042, 22.802], [1.82, 5.295, 18.992], [7.167, 8.997, 18.845], [4.101, 7.296, 23.1], [2.411, 9.121, 19.267], [7.918, 7.291, 24.618], [2.663, 3.793, 24.622], [1.586, 7.199, 20.645], [5.475, 3.796, 24.57], [4.391, 3.883, 20.99], [7.916, 3.793, 24.614], [1.513, 9.042, 24.195], [9.66, 1.926, 18.947], [0.221, 7.293, 24.562], [9.414, 5.439, 19.159], [6.826, 6.013, 18.529], [5.749, 5.652, 20.412], [9.599, 3.673, 20.93], [0.471, 2.043, 20.526], [0.264, 5.537, 22.606], [6.844, 3.914, 20.4], [1.515, 5.541, 24.194], [6.77, 5.543, 24.195], [4.396, 7.801, 17.777], [6.94, 0.199, 20.809], [1.538, 3.621, 14.432], [9.352, 0.294, 23.089], [2.986, 9.046, 22.809], [2.662, 0.294, 24.624], [2.987, 5.545, 22.808], [0.261, 2.041, 22.608], [7.918, 0.292, 24.617], [4.102, 0.294, 23.101], [9.267, 7.203, 17.184], [8.483, 7.293, 19.212], [0.654, 9.027, 20.549], [5.748, 9.075, 20.441], [4.103, 3.796, 23.098], [4.329, 0.276, 20.933], [3.056, 3.754, 19.492], [0.218, 9.616, 16.818], [0.263, 9.038, 22.607], [8.234, 2.042, 22.801], [1.515, 2.043, 24.194], [2.661, 7.293, 24.623], [0.413, 5.457, 20.517], [3.357, 1.16, 13.896], [0.924, 6.596, 14.846], [6.109, 9.625, 17.053], [4.358, 2.129, 19.089], [2.818, 0.058, 15.532], [4.628, 5.78, 15.691], [1.87, 10.382, 12.582], [9.634, 7.261, 20.953], [4.987, 10.089, 18.675], [7.797, -0.06, 16.754], [1.926, 2.09, 19.028], [9.427, 4.62, 14.999], [0.509, 4.899, 13.937], [3.092, 0.462, 19.269], [3.161, 6.882, 14.167], [2.732, 0.46, 17.305], [9.704, 9.053, 19.166], [4.363, 5.407, 18.802], [2.666, 8.811, 15.197], [5.477, 6.464, 17.12], [0.269, 7.734, 16.365], [7.168, 3.261, 14.83], [7.229, 4.784, 12.656], [9.372, 0.963, 10.858], [5.301, 2.932, 13.006]]}, "run_times": ["melt and quench of 2 cells with the learned potential PET-MAD, 64 runs (169 atoms): 3,051 to 6,367 s each on 4 vCPUs (AMD EPYC).", "r²SCAN relaxation, 128 runs (169 atoms): 98 to 828 s each on 16 vCPUs (AMD EPYC, Intel Xeon).", "HSE06 single point, 3 runs (169 atoms): 492 to 898 s each on 16 vCPUs (AMD EPYC, Intel Xeon)."]}